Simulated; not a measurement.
{"formula": "Cd(BH4)2", "space_group": "P4_2nm", "property": "Seebeck coefficient against doping and temperature", "of": {"carriers": "holes"}, "method": {"name": "Boltzmann equation at a constant relaxation time, on r²SCAN's bands with spin–orbit coupling", "program": "The DFT code and BoltzTraP2 26.3.1", "known_error": "In our only tests with gaps over 1 eV in r²SCAN, on three oxides and TiCoSb, whose gaps reach 2.2 eV, it fell short of all 14 measured coefficients, typically by a third."}, "notes": ["BoltzTraP2 interpolated the bands from 144 k-points that symmetry leaves distinct, and misses further points near the edges by about 1 meV.", "Each mass is that of one parabolic band with as many holes and the same conductivity or Seebeck coefficient.", "The values without an axis are for grains of all orientations side by side.", "While one sign of carrier conducts, the coefficient depends on how the relaxation time changes with energy, and not on its length. The second set of values has scattering in proportion to the density of states, which in doped crystals missed measurements by more, nearly always falling short, and sometimes had the wrong sign.", "Doping only moves the Fermi level in the static crystal's bands, which is crude at 10²¹ per cm³. Phonon drag and polarons are left out, and whether the crystal can be so doped or so heated isn't calculated.", "The remaining notes are on the crystal's structure and ground state.", "The gap in r²SCAN is typically 20 to 30% too narrow, by our tests."], "caution": "Some of these results are doubtful; see the notes after them.", "values": {"net_doping_per_cm3": [1e+18, 1e+19, 1e+20, 1e+21], "seebeck_coefficient_microvolt_per_K": {"300 K": [662, 465, 278, 141], "600 K": [793, 595, 398, 214], "900 K": [836, 638, 440, 245]}, "seebeck_coefficient_with_scattering_by_density_of_states_microvolt_per_K": {"300 K": [545, 349, 166, 45], "600 K": [684, 486, 292, 127], "900 K": [768, 570, 374, 193]}, "seebeck_coefficient_by_axis_microvolt_per_K": {"a": {"300 K": [655, 458, 270, 133], "600 K": [787, 589, 392, 210], "900 K": [834, 636, 438, 243]}, "c": {"300 K": [681, 484, 300, 158], "600 K": [807, 608, 411, 222], "900 K": [842, 643, 445, 248]}}, "conductivity_over_relaxation_time_1e18_per_ohm_m_s": {"300 K": [0.016, 0.16, 1.6, 13], "600 K": [0.012, 0.12, 1.2, 11], "900 K": [0.0098, 0.098, 0.97, 9.3]}, "conductivity_over_relaxation_time_by_axis_1e18_per_ohm_m_s": {"a": {"300 K": [0.018, 0.18, 1.7, 14], "600 K": [0.012, 0.12, 1.2, 11], "900 K": [0.0098, 0.098, 0.97, 9.2]}, "c": {"300 K": [0.013, 0.13, 1.3, 13], "600 K": [0.012, 0.12, 1.2, 11], "900 K": [0.0098, 0.098, 0.98, 9.4]}}, "fermi_level_below_the_valence_band_top_eV": {"300 K": [-0.12, -0.06, 0.0, 0.09], "600 K": [-0.33, -0.21, -0.09, 0.04], "900 K": [-0.56, -0.38, -0.2, -0.01]}, "conductivity_mass_in_electron_masses": {"300 K": [1.7, 1.7, 1.8, 2.1], "600 K": [2.3, 2.3, 2.3, 2.5], "900 K": [2.9, 2.9, 2.9, 3.0]}, "seebeck_mass_in_electron_masses": {"300 K": [3.7, 3.7, 4.0, 5.6], "600 K": [5.1, 5.1, 5.1, 5.4], "900 K": [4.7, 4.7, 4.7, 4.7]}, "highest_power_factor_over_relaxation_time_1e10_W_per_m_K2_s": {"300 K": 27, "600 K": 51, "900 K": 55}, "doping_at_that_power_factor_per_cm3": {"300 K": 1e+21, "600 K": 1e+21, "900 K": 1e+21}, "seebeck_coefficient_at_that_power_factor_microvolt_per_K": {"300 K": 141, "600 K": 214, "900 K": 245}, "gap_of_these_bands_eV": 4.29}, "structure": {"cell": {"a": 6.014, "c": 5.771}, "sites": [["Cd", "2a", 0, 0, 0], ["B", "4c", 0.2291, 0.2291, 0.2683], ["H", "4c", 0.2042, 0.2042, 0.4733], ["H", "4c", 0.3669, 0.3669, 0.2016], ["H", "8d", 0.054, 0.3017, 0.1892]], "relaxed_in": "r²SCAN", "starting_structure": "a calculated one from the Materials Project"}, "ground_state": {"method": "r²SCAN", "program": "dft", "energy_above_hull_meV_per_atom": 34, "magnetic_order": "none"}, "notes_on_the_results": {"notes": ["The bands have a gap of 4.29 eV, against a gap of 4.30 eV without spin–orbit coupling.", "Within 0.3 eV of their top, the valence bands have maxima at Γ (one valley), at Γ (one valley, 0.02 eV lower), at A (one valley, 0.08 eV lower), at Γ (one valley, 0.12 eV lower) and further off at other points. Valleys with a barrier of under 15 meV between them count as one.", "The highest power factor is sought among the dopings of 10¹⁷ to 10²¹ per cm³ that give the coefficient the carriers' own sign, and leave the Fermi level within 0.5 eV of the gap. At 300, 600 and 900 K it is still rising at one of those limits."]}, "run_times": {"this_property": ["r²SCAN+SOC single point with band energies, 3 runs (22 atoms, 48 k-points): from 6 s (bands at 35 k-points) to 46 s (bands at 103 k-points) on 16 vCPUs, summing to 79 s.", "BoltzTraP2, band interpolation and Boltzmann transport (22 atoms, 18 bands, 144 irreducible k-points): 6 s on 4 vCPUs (AMD EPYC).", "BoltzTraP2, band interpolation and search for valleys (22 atoms, 18 bands, 144 irreducible k-points): 3 s on 4 vCPUs (AMD EPYC).", "Together these used 22 vCPU-minutes."]}}